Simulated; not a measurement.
{"formula": "AsSF", "space_group": "P2_1/m", "property": "point defect", "of": {"defect": "Ge on As's site"}, "method": {"name": "r²SCAN+rVV10 supercell at one k-point, searched from several starting structures in PBEsol, corrected for its size, and set against HSE06's band edges", "program": "VASP 6.6.1, with our DFT code for the band edges and the permittivity, and pydefect 0.10.1 for the correction"}, "notes": ["Charges from +1 to −1 were calculated, in a supercell of 48 atoms whose images lie 10.4 Å apart. There, at one mean-value k-point, away from Γ, VASP relaxed nine defect structures with PBEsol, and then, with r²SCAN+rVV10, the best at each charge that the defect held. A relaxation stops, often at its first step in the second functional, once it is predicted to gain under 4 meV more in the first or 8 meV in the second, and that gain is counted. One that runs out of steps may have up to 50 meV left. The size correction (after Kumagai and Oba) uses a static permittivity of 3.9 to 9.7 by axis.", "Only the nearest neighbours are listed, so longer bonds may be left out.", "The remaining notes are on the crystal's structure and ground state.", "The gap in r²SCAN+rVV10 is typically 20 to 30% too narrow, by our tests."], "caution": "Some of these results are doubtful; see the notes after them.", "values": {"stable_charges": null, "transition_levels": null, "formation_energy_with_fermi_level_at_valence_band_top_eV": null, "formation_energy_with_fermi_level_in_mid_gap_eV": null}, "structure": {"cell": {"a": 4.668, "b": 3.266, "c": 8.117, "beta": 92.7}, "sites": [["As", "2e", 0.2366, 0.25, 0.1702], ["S", "2e", 0.764, 0.25, 0.6393], ["F", "2e", 0.6166, 0.25, 0.1407]], "relaxed_in": "r²SCAN+rVV10", "starting_structure": "a calculated one from the Alexandria database"}, "ground_state": {"method": "r²SCAN+rVV10", "program": "our DFT code", "energy_above_hull_meV_per_atom": 54, "magnetic_order": "none"}, "notes_on_the_results": {"notes": ["The band edges are HSE06's, by our DFT code, 3.4 eV apart. Aligned by the mean electrostatic potential, HSE06's valence-band top lies 0.31 eV below r²SCAN+rVV10's, and its conduction-band bottom 0.32 eV above r²SCAN+rVV10's, whose gap is 2.82 eV with the supercell's settings. Unless it is said below, a deep level stays put while those edges move, so its depth changes by that edge's shift.", "The defect's levels aren't settled, since at a charge of +1 a run didn't finish or didn't settle.", "The study goes on without counting those runs of the defect, so none of the numbers below is settled. As the Fermi level rises through the gap, the defect's charge goes from +1 to −1. (+1/−1) lies 1.53 eV above the valence-band top and 1.92 eV below the conduction-band bottom. It takes more than one electron at once (negative U), and there the charge 0 lies 0.19 eV higher. A missing state could only deepen the acceptor level.", "At a charge of −1, it has 1 F at 1.91 Å and 2 S at 2.37 Å, where As had 1 F at 1.80 Å and 2 S at 2.25 Å. At a charge of +1, it has 2 F at 1.76 to 1.79 Å and 2 S at 2.17 Å, where As had 1 F at 1.80 Å and 2 S at 2.25 Å, and lies 0.9 Å off the site, and one F atom has moved 1.5 Å towards the defect's site.", "Formation energy, not settled: 0.73 eV with the Fermi level in mid-gap (−0.60 eV at the valence-band top and −0.99 eV at the conduction-band bottom), under the conditions of growth that favour the defect most, with chemical potentials, counted from the elements at 0 K, of −0.90 eV for Ge and −0.19 eV for As, in equilibrium with solid AsF₃ from the Materials Project, solid GeF₄ from our own calculations and solid Ge₃F₈ from the Materials Project. Where the energy is below zero, the defect would form until it had moved the Fermi level. These energies put the crystal 54 meV per atom above its competing phases of other formulas, so it is taken as level with them, which narrows the chemical potentials' range or fixes them.", "At a charge of 0 the defect can capture an electron from the conduction-band bottom, which frees 2.11 eV. Its luminescence isn't settled, since its levels aren't, so these numbers are only for information. The atoms then move, by 3.6 amu^½ Å in mass-weighted distance, and give 0.70 eV to phonons, so the emission peaks at 1.40 eV. Of that relaxation, 0.15 eV is the correction for the cell's size, mostly for the ions' polarisation beyond it. The motion and its forces are only those within the cell. By the forces that set off that motion, the phonons' mean energy is 42 meV, and so the Huang–Rhys factor is 17. That makes the band 0.41 eV wide at half its height in the cold, and 0.50 eV at 300 K. The two states' parabolas cross 0.70 eV up, which is the classical barrier to capture without light. Any error in HSE06's gap passes into these energies. This capture is at the level (0/−1), 1.34 eV above the valence-band top and 2.11 eV below the conduction-band bottom. That isn't among the levels above, since the state at a charge of 0 misses being stable by 0.19 eV where it comes nearest. In that state, with one unpaired electron and 77% of the atoms' spin on one Ge and two S, it has 1 F at 1.82 Å and 2 S at 2.24 Å, where As had 1 F at 1.80 Å and 2 S at 2.25 Å.", "At a charge of +1 at least one starting structure didn't settle, or rearranged the whole cell, and is left out.", "The remaining notes are on the crystal's structure and ground state.", "The crystal's relaxation began in space group P-1 with 6 atoms in the primitive cell, and ended within 0.03 Å of the higher symmetry of space group P2_1/m.", "Started from a learned potential's guess instead, DFT relaxes the crystal into another form, with space group C2/m and 20.57 Å³ per atom, which is 5 meV per atom lower."], "on_the_method": {"known_error": "Twenty donors' levels were 0.15 eV from measured ones on average, but the seven deeper than 0.1 eV were 0.4 off and the worst 1.4; formation energies were 0.5 eV off for Schottky and Frenkel pairs, nearly all in halides, and a like calculation of neutral oxygen vacancies was 0.8 eV off."}}, "run_times": {"this_property": ["Our DFT code, r²SCAN single point, 2 runs (6 atoms): 9 s (80 k-points) and 17 s (324 k-points) on 4 vCPUs (AMD EPYC).", "Our DFT code, r²SCAN single point with band energies, 3 runs (6 atoms, 80 k-points): from 10 s (bands at 75 k-points) to 12 s (bands at 60 k-points) on 4 vCPUs (AMD EPYC), summing to 33 s.", "Our DFT code, HSE06 single point with band energies (6 atoms, 80 k-points, bands at 6 k-points): 47 s on 16 vCPUs (AMD EPYC).", "Our DFT code, r²SCAN single point with band energies (6 atoms, 144 k-points, bands at 4 k-points): 13 s on 4 vCPUs (Intel Xeon).", "Our DFT code, r²SCAN DFPT Γ-point phonons, permittivity and Born charges with their ground state (6 atoms, 120 k-points, further k-points of its own for the field's response): 19 s on 16 vCPUs (AMD EPYC).", "pydefect, finite-size charge corrections, 10 runs: 1 to 2 s each on 4 vCPUs (AMD EPYC), summing to 13 s.", "Its runs, timed or not, include those on the perfect crystal, and any on an element, but not those behind its hull of competing phases."]}}